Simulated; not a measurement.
{"formula": "Y4Mg2C", "space_group": "Cmmm", "property": "surface energy and work function", "of": {"face": "(0 0 1)", "terminations": ["YMg2, with Y3C at 2.52 Å beneath it as cut", "Y3C, with YMg2 at 2.52 Å beneath it as cut"]}, "method": {"name": "r²SCAN on a slab", "program": "dft", "known_error": "In our r²SCAN tests, work functions were 0.2 eV too low on average and up to 0.7 (37 faces of 16 crystals), and five elements' mean surface energies within 21% of measurement; compounds' are untested."}, "notes": ["The surface stress is rough: in our test on one face of a metal, it went from 0.8 to 1.9 N/m with the mesh and the thickness.", "The cut breaks 22.3 Y–Mg (3.42 to 3.56 Å), 11.1 Y–Y (3.47 to 3.54 Å) and 2.8 Y–C (2.52 Å) bonds per nm², for the two new faces together.", "The slab's two sides differ, so its energy and stress are their means, and any pair of numbers is in the order of the terminations.", "The slab is bare and stoichiometric. A learned potential (PET-OMat) chose its cut and starting positions, from which r²SCAN relaxed it, with its middle held. A reconstruction may have been missed, and no other thickness was tried."], "values": {"mean_surface_energy_J_per_m2": 1.01, "work_function_eV": [2.88, 3.25], "mean_tensile_surface_stress_averaged_over_directions_N_per_m": 0.2, "outer_atoms_move_out_from_slab_middle_A": [{"Y": -0.16, "Mg": -0.26}, {"Y": 0.02, "C": -0.16}]}, "structure": {"cell": {"a": 4.98, "b": 14.435, "c": 5.033}, "sites": [["Y", "2a", 0, 0, 0], ["Y", "2c", 0.5, 0, 0.5], ["Y", "4i", 0, 0.3342, 0], ["Mg", "4j", 0, 0.1741, 0.5], ["C", "2b", 0.5, 0, 0]], "relaxed_in": "r²SCAN", "starting_structure": "a calculated one from the Open Quantum Materials Database", "slab": {"atoms": 21, "thickness_A": 15.1, "surface_cell": {"a": 4.98, "b": 7.63, "gamma": 109.0}}}, "ground_state": {"method": "r²SCAN", "program": "dft", "energy_above_hull_meV_per_atom": 0, "magnetic_order": "none"}, "run_times": {"this_property": ["The learned potential PET-OMat, first guess at the structure, which DFT may not use (7 atoms): 20 s on 4 vCPUs (AMD EPYC).", "The learned potential PET-OMat, screening and relaxations of candidate slabs, 3 runs (at most 112 atoms): from 37 s (1 face) to 3.0 min (14 faces) on 16 vCPUs (Intel Xeon), summing to 4.5 min.", "r²SCAN relaxation in a fixed cell, 5 runs (cell with vacuum): from 13 s (14 atoms, 64 k-points, 4 steps) to 2.7 min (42 atoms, 20 k-points, 6 steps) on 16 vCPUs, summing to 5.5 min.", "r²SCAN single point, 10 runs: from 8 s (14 atoms, 121 k-points, cell with vacuum) to 66 s (14 atoms, 672 k-points) on 16 vCPUs, summing to 5.6 min.", "Together these used 4.2 vCPU-hours.", "These runs were for 5 cuts of its faces together."]}}